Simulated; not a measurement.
{"formula": "Pb2CeFeO6", "space_group": "R3", "property": "refractive index and optical absorption", "method": {"name": "r²SCAN+U by independent particles, moved to HSE06's gap, without excitons, local fields, phonons or spin–orbit coupling", "program": "dft", "known_error": "We have no test on magnets, and in our tests on 54 other crystals with direct gaps over 1.2 eV, it missed the refractive index measured below the gap by 3% on average."}, "notes": ["HSE06 can hold up moments and open a false gap in a compound that is really a metal, as many with one d electron or a mixed valence are.", "The onsets share the error of HSE06's gap. In our tests on 44 magnetic insulators of 3d metals, HSE06 missed the measured gap, mostly an edge of absorption, by 0.7 eV on average, and was usually too wide.", "The remaining notes are on the crystal's structure and ground state.", "In our tests on oxides, the gap in r²SCAN with a U missed measured ones by 0.5 eV on average, and was about as often too wide as too narrow.", "r²SCAN+U can choose the wrong magnetic order, or give one to a crystal that really has none."], "caution": "Some of these results are doubtful; see the notes after them.", "structure": {"cell": {"a": 5.806, "c": 14.737}, "sites": [["Pb", "3a", 0, 0, 0], ["Pb", "3a", 0, 0, 0.4876], ["Ce", "3a", 0, 0, 0.2211], ["Fe", "3a", 0, 0, 0.7183], ["O", "9b", 0.0784, 0.7085, 0.293], ["O", "9b", 0.098, 0.337, 0.7845]], "relaxed_in": "r²SCAN+U (U = 1 eV on Ce and 2.5 eV on Fe)", "starting_structure": "a calculated one from the Alexandria database"}, "values": {"refractive_index_at_long_wavelengths": 2.74, "electronic_permittivity": 7.51, "refractive_index_at_589_nm": 2.62, "refractive_index_at_589_nm_by_polarisation": {"across c": 2.72, "along c": 2.43}, "birefringence_at_long_wavelengths": 0.032, "birefringence_at_589_nm": 0.287, "abbe_number": null, "onset_of_direct_absorption_at_1_per_μm_eV": 1.27, "onset_above_band_gap_eV": 0.36, "onset_of_direct_absorption_at_10_per_μm_eV": 1.27, "direct_absorption_at_589_nm_per_μm": 5.4, "efficiency_of_an_ideal_solar_cell_0.5_μm_thick_by_direct_absorption_percent": 19.6}, "ground_state": {"method": "r²SCAN+U", "program": "dft", "energy_above_hull_meV_per_atom": 198, "magnetic_order": "antiferromagnetic"}, "notes_on_the_results": {"notes": ["Every transition is moved up by 0.69 eV, which makes the least direct gap 1.27 eV, as in HSE06. The band gap in HSE06 is 0.92 eV, and without phonons nothing is absorbed between the two.", "The transition across r²SCAN+U's least direct gap is weak: its Kane energy 2|p|²/m is 0.12 eV, as a mean over polarisations (0.09 across c and 0.17 along c). No transition at that point up to 3.0 eV higher has a mean Kane energy of 1 eV. But absorption is strong just above that gap, so the transition across the least direct gap doesn't describe the edge.", "Up to 8 eV, the mean ε₂, smoothed by 0.1 eV, has 7 peaks, of which the lowest in energy and the most prominent are 1.4 at 2.0 eV, 4.9 at 2.8 eV, 4.8 at 3.4 eV and 5.9 at 4.9 eV.", "Light of 589 nm lies above the direct gap, so the index there is the real part of a complex one, which we haven't tested and which can change fast with the wavelength. The mean index rises by 0.4093 from 656 to 486 nm, for an Abbe number of 4.0, which doesn't count, since the crystal absorbs at or near those wavelengths.", "Sunlight (AM1.5G) offers 52.1 mA/cm² above the band gap of 0.92 eV, of which a film 500 nm thick on a mirror, with no reflection at its front, absorbs 34.5 by direct transitions. With only the radiative loss of a perfect absorber with that gap, a film's efficiency would be 19.6%. With so indirect a gap a real film also absorbs with a phonon's help, as silicon does, and could be far more efficient. That is as uncertain as the absorption near the edge.", "The shift exceeds the gap that it corrects, so the strength of the absorption near the edge is uncertain. Where that absorption is strong, the index is uncertain too, even at long wavelengths. In a magnet one shift for all transitions is crude, and those within an ion's own shell, which colour many such crystals, are missing. If p, d or f levels of Pb form a band edge, spin–orbit coupling mixes them, which can brighten a weak or forbidden transition, though not one that parity forbids. r²SCAN+U misplaces the f levels of Ce, so the transitions from or to them are unreliable."]}, "run_times": {"this_property": ["HSE06 single point with band energies, 2 runs (20 atoms, 32 k-points, bands at 3 k-points, spin-polarised): 4.3 to 5.2 min each on 16 vCPUs (Intel Xeon).", "PBEsol+U single point, 2 runs (20 atoms, 16 k-points, spin-polarised): 22 to 24 s each on 4 vCPUs (Intel Xeon).", "PBEsol+U search for the lowest filling of the orbitals (20 atoms, 16 k-points, spin-polarised, light settings): 16 s on 4 vCPUs (Intel Xeon).", "r²SCAN+U single point with independent-particle optics, 2 runs (20 atoms, 392 k-points, spin-polarised): 3.2 min (1 k-point for the optics, 61 empty bands) and 29 min (96 empty bands, k·p interpolation between the k-points) on 16 vCPUs (Intel Xeon).", "Together these used 11 vCPU-hours."]}}